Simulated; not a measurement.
{"formula": "Ag2NiGeS4", "space_group": "P1", "property": "piezoelectric response", "method": {"name": "r²SCAN, from the Berry phases and stresses of strained cells, the Born charges and the vibrations at Γ, at 0 K, with those charges from Berry phases, and with the electronic permittivity in PBEsol+U (U = 6.2 eV on Ni), in its magnetic order", "program": "dft", "known_error": "In our tests of r²SCAN on three crystals like wurtzite, d₃₃ was 2 to 20% from the measured one, and a soft crystal's coefficients, or those whose electrons' and atoms' parts largely cancel, can be much further off; none of those tests was on a magnet."}, "notes": ["The coefficients are the independent ones of one domain, in Voigt's notation, with x along a and y in the plane of a and b. e is for a held strain, and d for a free crystal. Both change sign in the inverted crystal.", "The remaining notes are on the crystal's structure and ground state.", "r²SCAN can choose the wrong magnetic order, or give one to a crystal that really has none."], "caution": "Some of these results are doubtful; see the notes after them.", "structure": {"cell": {"a": 5.57, "b": 5.733, "c": 6.434, "alpha": 65.39, "beta": 65.17, "gamma": 89}, "sites": [["Ag", "1a", 0, 0, 0], ["Ag", "1a", 0.2434, 0.7307, 0.5095], ["Ni", "1a", 0.4709, 0.5103, 0.0043], ["Ge", "1a", 0.7534, 0.2592, 0.4972], ["S", "1a", 0.129, 0.1624, 0.2597], ["S", "1a", 0.4332, 0.8983, 0.7351], ["S", "1a", 0.6402, 0.5928, 0.2361], ["S", "1a", 0.8236, 0.3782, 0.7605]], "relaxed_in": "r²SCAN", "starting_structure": "a calculated one from the Alexandria database"}, "values": {"largest_longitudinal_e_C_per_m2": 0.37, "largest_longitudinal_d_pC_per_N": 9.8, "largest_shear_d_pC_per_N": 19.4, "size_of_hydrostatic_d_pC_per_N": 1.3, "largest_longitudinal_g_mV_m_per_N": 79.2, "largest_thickness_coupling_k2_percent": 1.2, "largest_shear_thickness_coupling_k2_percent": 6.0, "largest_clamped_film_e31f_C_per_m2": 0.5, "largest_harvesting_figure_GPa": 2.1, "e_C_per_m2": {"e11": 0.0, "e12": -0.07, "e13": 0.04, "e14": 0.34, "e15": 0.05, "e16": -0.15, "e21": -0.07, "e22": -0.04, "e23": 0.09, "e24": 0.06, "e25": 0.3, "e26": 0.01, "e31": 0.01, "e32": 0.03, "e33": -0.06, "e34": 0.02, "e35": 0.0, "e36": 0.03}, "d_pC_per_N": {"d11": 1.0, "d12": -2.5, "d13": 2.3, "d14": 13.9, "d15": 3.2, "d16": -6.5, "d21": -5.0, "d22": 0.3, "d23": 5.7, "d24": 1.6, "d25": 15.4, "d26": -3.3, "d31": 1.2, "d32": 1.3, "d33": -2.8, "d34": 0.9, "d35": -0.3, "d36": 1.4}}, "ground_state": {"method": "r²SCAN", "program": "dft", "energy_above_hull_meV_per_atom": 16, "magnetic_order": "antiferromagnetic"}, "notes_on_the_results": {"notes": ["Perturbation theory here doesn't take r²SCAN with spin, so the electronic permittivity, on which k² and g rest in part, is PBEsol+U's. HSE06 gave no electronic permittivity. The response to a field didn't converge with the k-points of our usual mesh, and no finer one was run. So PBEsol stood in for HSE06, with a U of 6.2 eV on Ni. In our tests PBEsol+U's value was 8 to 34% above HSE06's in seven magnets, and 81% in one with a narrow gap, so it doesn't compare well with another crystal's in HSE06.", "Elastic constants, with the atoms free and no field: C₁₁ = 76.3, C₁₂ = 59.8, C₁₃ = 56.7, C₂₂ = 85.7, C₂₃ = 58.4, C₃₃ = 77.4, C₄₄ = 25.0, C₅₅ = 21.7 and C₆₆ = 26.8 GPa, among others.", "The longitudinal e is largest in size along (x, y, z) = (−0.65, −0.61, 0.45), at +0.37 C/m². Of that, −0.60 comes from the electrons with the atoms held, and +0.97 from the atoms' shifts.", "A plate's most nearly longitudinal thickness vibration has a coupling k² of up to 1.2%, with the plate's normal along (x, y, z) = (−0.71, −0.57, 0.42). Along it, the static permittivity with the cell held is 13.1, and the stiffness against stretching is 99 GPa. A shear thickness vibration's k² is up to 6.0%, with the normal along (x, y, z) = (0.72, 0.66, 0.21). Its motion is along (x, y, z) = (−0.12, −0.20, 0.97), with an e of 0.38 C/m² in size and a stiffness at zero field of 20.7 GPa. The static permittivity along that normal is 12.4.", "In a film that its substrate holds in the plane, the transverse coefficient e₃₁,f, which is the charge on its faces for a stretch in the plane, is up to 0.50 C/m² in size, with the film's normal along (x, y, z) = (−0.54, −0.63, 0.55). With that normal, e₃₁,f is −0.50 C/m² for a stretch along (x, y, z) = (0.40, 0.38, 0.83), against −0.21 for one across that. Of the −0.50, +0.63 comes from the electrons with the atoms held, and −1.13 from the atoms' shifts. The harvesting figure e₃₁,f²/ε is up to 2.1 GPa, with the normal along (x, y, z) = (−0.55, −0.62, 0.55), where the film's relative permittivity is 13.5.", "In size, the largest longitudinal d is 9.8 pC/N, along (x, y, z) = (−0.68, −0.63, 0.38). The largest voltage coefficient g of a plate with electrodes on its faces, which is d over the free crystal's permittivity, both along its normal, is 79.2 mV m/N, along (x, y, z) = (−0.69, −0.61, 0.38). The largest shear coefficient of any cut is 19.4 pC/N in size, with the field along (x, y, z) = (0.69, 0.69, 0.20), and the shear in a plane that contains the field. The hydrostatic coefficient, which is the polarisation that an equal pressure on all sides gives, is 1.3 pC/N in size.", "For comparison, the crystal was relaxed again and calculated wholly in PBEsol, with a U of 6.2 eV on Ni. Its volume there is 1.7% smaller. Its gap on the k-mesh is then 0.45 eV. That gives a largest longitudinal e of 0.33 C/m² and d of 8.0 pC/N. That relaxation, and any run in PBEsol with phonons or Berry phases, count in this record's times, but not in its values.", "The remaining notes are on the crystal's structure and ground state.", "The crystal's relaxation began in space group I-4 with 8 atoms in the primitive cell, and didn't keep that symmetry.", "Without a U, the gap in r²SCAN of a compound with moments on an open d shell can be several times too narrow."]}, "run_times": {"this_property": ["r²SCAN finite-difference Γ-point phonons with their ground state (16 atoms, 140 k-points, spin-polarised): 35 min on 16 vCPUs (Intel Xeon).", "r²SCAN single point with Berry-phase polarisation, 62 runs (16 atoms, spin-polarised): from 33 s to 3.1 min (both of those: 168 k-points) on 16 vCPUs, summing to 1.9 h.", "HSE06 single point (16 atoms, 32 k-points, spin-polarised): 2.8 min on 16 vCPUs (Intel Xeon).", "HSE06 DFPT permittivity and Born charges with their ground state (16 atoms, 32 k-points, spin-polarised): 2.0 h on 32 vCPUs (Intel Xeon).", "PBEsol+U single point, 6 runs (16 atoms, spin-polarised): from 14 s (18 k-points, light settings) to 31 s (32 k-points) on 4 vCPUs, summing to 2.0 min.", "PBEsol+U single point, 3 runs (16 atoms, spin-polarised): from 20 s (144 k-points) to 49 s (140 k-points) on 16 vCPUs, summing to 97 s.", "PBEsol+U search for the lowest filling of the orbitals, 3 runs (16 atoms, 12 k-points, spin-polarised, light settings): 31 to 37 s each on 4 vCPUs, summing to 1.7 min.", "PBEsol+U single point with band energies, 8 runs (16 atoms, 140 k-points, spin-polarised): from 19 s (bands at 15 k-points) to 90 s (bands at 235 k-points) on 16 vCPUs, summing to 6.2 min.", "PBEsol+U DFPT permittivity and Born charges with their ground state (16 atoms, 80 k-points, further k-points of its own for the field's response, spin-polarised): 15 min on 16 vCPUs (Intel Xeon).", "PBEsol+U relaxation (16 atoms, 72 k-points, spin-polarised, 7 steps): 59 s on 16 vCPUs (AMD EPYC).", "PBEsol+U DFPT Γ-point phonons, permittivity and Born charges with their ground state (16 atoms, 140 k-points, further k-points of its own for the field's response, spin-polarised): 66 min on 16 vCPUs (Intel Xeon).", "PBEsol+U single point with Berry-phase polarisation, 13 runs (16 atoms, 315 k-points, spin-polarised): 2.0 to 4.9 min each on 16 vCPUs (Intel Xeon), summing to 39 min.", "Together these used 139 vCPU-hours."]}}